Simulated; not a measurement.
{"series": "decomposition of an adsorbed fragment, as the reaction changes (crystal: GaSb; face: (110); cover of the other sites: none; site: two bonded surface atoms; other atom's group: H)", "what_changes": "the reaction", "about": "These values are gathered from the members' own records, and the series may have further members that aren't given here. A pair of members is compared in the methods that have both. The methods disagree on it if two put it in opposite orders, each by more than any stated margin, and it's otherwise too close to tell if one is within that margin. Signs are counted likewise. A percentage is null where the mean size is within the margin. Agreement between methods doesn't show that they're right.", "quantities": [{"quantity": "the barrier from the lowest earlier minimum on the surface to the saddle, in eV", "methods_and_checks": ["Plane-wave PAW DFT on slabs in the DFT code, with no zero-point terms. A learned potential proposed the structures, r²SCAN+rVV10 converged them, and any other method is a single point on those. This sort of step missed our check against measurements. Against a barrier that we estimated from the measured lifetime of SiH₃ on Si(001) and an assumed prefactor, with zero-point terms added and the lowest of our mechanisms, r²SCAN+rVV10 was 0.34 eV too low (36% of its size). On the same structures the error was 0.34 eV (37%) in HSE06-D3(BJ), 0.53 eV (56%) in rev-vdW-DF2, 0.40 eV (43%) in RPBE. RPBE has no dispersion term, so can put a state that dispersion binds, as it does a large adsorbed molecule, far too high. The methods' agreement is therefore also counted without it."], "members": [{"member": "AsH₂* → AsH* + H*, at two bonded surface atoms (Ga–AsH₂ and Sb–H)", "note": "Its own record lists a doubt.", "r²SCAN+rVV10": 1.57, "HSE06-D3(BJ)": 1.6, "rev-vdW-DF2": 1.38, "RPBE": 1.54}, {"member": "CH₃* → CH₂* + H*, at two bonded surface atoms (Ga–CH₃ and Sb–H)", "r²SCAN+rVV10": 3.15, "HSE06-D3(BJ)": 3.42, "rev-vdW-DF2": 3.01, "RPBE": 3.13}, {"member": "PH₂* → PH* + H*, at two bonded surface atoms (Ga–PH₂ and Sb–H)", "note": "Its own record lists a doubt.", "r²SCAN+rVV10": 1.77, "HSE06-D3(BJ)": 1.81, "rev-vdW-DF2": 1.56, "RPBE": 1.73}, {"member": "SH* → S* + H*, at two bonded surface atoms (Ga–SH and Sb–H)", "note": "Its own record lists a doubt.", "r²SCAN+rVV10": 1.86, "HSE06-D3(BJ)": 1.97, "rev-vdW-DF2": 1.62, "RPBE": 1.66}, {"member": "SiH₃* → SiH₂* + H*, at two bonded surface atoms (Ga–SiH₃ and Sb–H)", "r²SCAN+rVV10": 1.33, "HSE06-D3(BJ)": 1.36, "rev-vdW-DF2": 1.3, "RPBE": 1.42}], "agreement": {"margin": 0.03, "all methods but RPBE": {"on_each_member's_sign": {"agree": 5, "disagree": 0}, "on_each_pair's_order": {"agree": 10, "disagree": 0}}, "all methods": {"on_each_member's_sign": {"agree": 5, "disagree": 0}, "on_each_pair's_order": {"agree": 9, "disagree": 1}}, "HSE06-D3(BJ) against r²SCAN+rVV10": {"on_each_member's_sign": {"agree": 5, "disagree": 0}, "on_each_pair's_order": {"agree": 10, "disagree": 0}, "mean_difference": 0.096, "mean_absolute_difference_as_percent_of_the_mean_size": 5.0, "mean_absolute_difference_in_changes_between_members_as_percent_of_their_mean_size": 14.2}, "rev-vdW-DF2 against r²SCAN+rVV10": {"on_each_member's_sign": {"agree": 5, "disagree": 0}, "on_each_pair's_order": {"agree": 10, "disagree": 0}, "mean_difference": -0.162, "mean_absolute_difference_as_percent_of_the_mean_size": 8.4, "mean_absolute_difference_in_changes_between_members_as_percent_of_their_mean_size": 12.5}, "RPBE against r²SCAN+rVV10": {"on_each_member's_sign": {"agree": 5, "disagree": 0}, "on_each_pair's_order": {"agree": 9, "disagree": 1}, "mean_difference": -0.04, "mean_absolute_difference_as_percent_of_the_mean_size": 3.9, "mean_absolute_difference_in_changes_between_members_as_percent_of_their_mean_size": 15.3}}}, {"quantity": "the largest rise on the whole way from the reactants to the products, any desorption included, in eV", "methods_and_checks": ["Plane-wave PAW DFT on slabs in the DFT code, with no zero-point terms. A learned potential proposed the structures, r²SCAN+rVV10 converged them, and any other method is a single point on those. This sort of step missed our check against measurements. Against a barrier that we estimated from the measured lifetime of SiH₃ on Si(001) and an assumed prefactor, with zero-point terms added and the lowest of our mechanisms, r²SCAN+rVV10 was 0.34 eV too low (36% of its size). On the same structures the error was 0.34 eV (37%) in HSE06-D3(BJ), 0.53 eV (56%) in rev-vdW-DF2, 0.40 eV (43%) in RPBE. RPBE has no dispersion term, so can put a state that dispersion binds, as it does a large adsorbed molecule, far too high. The methods' agreement is therefore also counted without it."], "members": [{"member": "AsH₂* → AsH* + H*, at two bonded surface atoms (Ga–AsH₂ and Sb–H)", "note": "Its own record lists a doubt.", "r²SCAN+rVV10": 1.57, "HSE06-D3(BJ)": 1.6, "rev-vdW-DF2": 1.38, "RPBE": 1.54}, {"member": "CH₃* → CH₂* + H*, at two bonded surface atoms (Ga–CH₃ and Sb–H)", "r²SCAN+rVV10": 3.15, "HSE06-D3(BJ)": 3.42, "rev-vdW-DF2": 3.01, "RPBE": 3.13}, {"member": "PH₂* → PH* + H*, at two bonded surface atoms (Ga–PH₂ and Sb–H)", "note": "Its own record lists a doubt.", "r²SCAN+rVV10": 1.77, "HSE06-D3(BJ)": 1.81, "rev-vdW-DF2": 1.56, "RPBE": 1.73}, {"member": "SH* → S* + H*, at two bonded surface atoms (Ga–SH and Sb–H)", "note": "Its own record lists a doubt.", "r²SCAN+rVV10": 1.86, "HSE06-D3(BJ)": 1.97, "rev-vdW-DF2": 1.62, "RPBE": 1.66}, {"member": "SiH₃* → SiH₂* + H*, at two bonded surface atoms (Ga–SiH₃ and Sb–H)", "r²SCAN+rVV10": 1.33, "HSE06-D3(BJ)": 1.36, "rev-vdW-DF2": 1.3, "RPBE": 1.42}], "agreement": {"margin": 0.03, "all methods but RPBE": {"on_each_member's_sign": {"agree": 5, "disagree": 0}, "on_each_pair's_order": {"agree": 10, "disagree": 0}}, "all methods": {"on_each_member's_sign": {"agree": 5, "disagree": 0}, "on_each_pair's_order": {"agree": 9, "disagree": 1}}, "HSE06-D3(BJ) against r²SCAN+rVV10": {"on_each_member's_sign": {"agree": 5, "disagree": 0}, "on_each_pair's_order": {"agree": 10, "disagree": 0}, "mean_difference": 0.096, "mean_absolute_difference_as_percent_of_the_mean_size": 5.0, "mean_absolute_difference_in_changes_between_members_as_percent_of_their_mean_size": 14.2}, "rev-vdW-DF2 against r²SCAN+rVV10": {"on_each_member's_sign": {"agree": 5, "disagree": 0}, "on_each_pair's_order": {"agree": 10, "disagree": 0}, "mean_difference": -0.162, "mean_absolute_difference_as_percent_of_the_mean_size": 8.4, "mean_absolute_difference_in_changes_between_members_as_percent_of_their_mean_size": 12.5}, "RPBE against r²SCAN+rVV10": {"on_each_member's_sign": {"agree": 5, "disagree": 0}, "on_each_pair's_order": {"agree": 9, "disagree": 1}, "mean_difference": -0.04, "mean_absolute_difference_as_percent_of_the_mean_size": 3.9, "mean_absolute_difference_in_changes_between_members_as_percent_of_their_mean_size": 15.3}}}, {"quantity": "the reaction energy, in eV", "methods_and_checks": ["Plane-wave PAW DFT on slabs in the DFT code, with no zero-point terms. A learned potential proposed the structures, r²SCAN+rVV10 converged them, and any other method is a single point on those. This sort of step missed our check against measurements. Against a barrier that we estimated from the measured lifetime of SiH₃ on Si(001) and an assumed prefactor, with zero-point terms added and the lowest of our mechanisms, r²SCAN+rVV10 was 0.34 eV too low (36% of its size). On the same structures the error was 0.34 eV (37%) in HSE06-D3(BJ), 0.53 eV (56%) in rev-vdW-DF2, 0.40 eV (43%) in RPBE. RPBE has no dispersion term, so can put a state that dispersion binds, as it does a large adsorbed molecule, far too high. The methods' agreement is therefore also counted without it."], "members": [{"member": "AsH₂* → AsH* + H*, at two bonded surface atoms (Ga–AsH₂ and Sb–H)", "note": "Its own record lists a doubt.", "r²SCAN+rVV10": 0.17, "HSE06-D3(BJ)": 0.17, "rev-vdW-DF2": 0.12, "RPBE": 0.18}, {"member": "CH₃* → CH₂* + H*, at two bonded surface atoms (Ga–CH₃ and Sb–H)", "r²SCAN+rVV10": 1.22, "HSE06-D3(BJ)": 1.28, "rev-vdW-DF2": 1.27, "RPBE": 1.36}, {"member": "PH₂* → PH* + H*, at two bonded surface atoms (Ga–PH₂ and Sb–H)", "note": "Its own record lists a doubt.", "r²SCAN+rVV10": 0.45, "HSE06-D3(BJ)": 0.47, "rev-vdW-DF2": 0.41, "RPBE": 0.48}, {"member": "SH* → S* + H*, at two bonded surface atoms (Ga–SH and Sb–H)", "note": "Its own record lists a doubt.", "r²SCAN+rVV10": 0.42, "HSE06-D3(BJ)": 0.48, "rev-vdW-DF2": 0.34, "RPBE": 0.41}, {"member": "SiH₃* → SiH₂* + H*, at two bonded surface atoms (Ga–SiH₃ and Sb–H)", "r²SCAN+rVV10": 0.19, "HSE06-D3(BJ)": 0.18, "rev-vdW-DF2": 0.2, "RPBE": 0.27}], "agreement": {"margin": 0.03, "all methods but RPBE": {"on_each_member's_sign": {"agree": 5, "disagree": 0}, "on_each_pair's_order": {"agree": 8, "disagree": 0, "too_close_to_tell": 2}}, "all methods": {"on_each_member's_sign": {"agree": 5, "disagree": 0}, "on_each_pair's_order": {"agree": 8, "disagree": 0, "too_close_to_tell": 2}}, "HSE06-D3(BJ) against r²SCAN+rVV10": {"on_each_member's_sign": {"agree": 5, "disagree": 0}, "on_each_pair's_order": {"agree": 8, "disagree": 0, "too_close_to_tell": 2}, "mean_difference": 0.026, "mean_absolute_difference_as_percent_of_the_mean_size": 6.1, "mean_absolute_difference_in_changes_between_members_as_percent_of_their_mean_size": 8.5}, "rev-vdW-DF2 against r²SCAN+rVV10": {"on_each_member's_sign": {"agree": 5, "disagree": 0}, "on_each_pair's_order": {"agree": 8, "disagree": 0, "too_close_to_tell": 2}, "mean_difference": -0.022, "mean_absolute_difference_as_percent_of_the_mean_size": 9.4, "mean_absolute_difference_in_changes_between_members_as_percent_of_their_mean_size": 13.6}, "RPBE against r²SCAN+rVV10": {"on_each_member's_sign": {"agree": 5, "disagree": 0}, "on_each_pair's_order": {"agree": 8, "disagree": 0, "too_close_to_tell": 2}, "mean_difference": 0.05, "mean_absolute_difference_as_percent_of_the_mean_size": 11.0, "mean_absolute_difference_in_changes_between_members_as_percent_of_their_mean_size": 15.7}}}]}